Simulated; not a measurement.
{"formula": "LaCuOSe", "space_group": "P4/nmm", "property": "point defect", "of": {"defect": "Cr on Cu's site"}, "method": {"name": "r²SCAN supercell at one k-point, searched from several starting structures in PBEsol, corrected for its size, and set against HSE06's band edges", "program": "VASP 6.6.1, with our DFT code for the band edges and the permittivity, and pydefect 0.10.1 for the correction", "known_error": "Twenty-nine levels of Ti to Cu, nearly all in tetrahedral semiconductors, were 0.2 eV from measured ones on average, but both in gaps of over 3.5 eV were 0.8 too high; formation energies were 0.5 eV off for Schottky and Frenkel pairs, nearly all in halides, and a like calculation of neutral oxygen vacancies was 0.8 eV off."}, "notes": ["Charges from +3 to −3 were calculated, in a supercell of 64 atoms whose images lie 11.5 Å apart. There, at one mean-value k-point, away from Γ, VASP relaxed 46 defect structures with PBEsol, and then, with r²SCAN, the best at each charge that the defect held. A relaxation stops, often at its first step in the second functional, once it is predicted to gain under 4 meV more in the first or 8 meV in the second, and that gain is counted. One that runs out of steps may have up to 50 meV left. The size correction (after Kumagai and Oba) uses a static permittivity of 17 to 21 by axis.", "Only the nearest neighbours are listed, so longer bonds may be left out.", "The remaining notes are on the crystal's structure and ground state.", "r²SCAN puts Cu's and Ag's filled d levels too high, so such a compound's gap is typically 0.6 to 1.1 eV too narrow, and can close."], "caution": "Some of these results are doubtful; see the notes after them.", "structure": {"origin_choice": 2, "cell": {"a": 4.057, "c": 8.815}, "sites": [["La", "2c", 0.25, 0.25, 0.3596], ["Cu", "2a", 0.75, 0.25, 0], ["O", "2b", 0.75, 0.25, 0.5], ["Se", "2c", 0.25, 0.25, 0.8331]], "relaxed_in": "r²SCAN", "starting_structure": "a measured one from the Crystallography Open Database"}, "values": {"stable_charges": null, "transition_levels": null, "formation_energy_with_fermi_level_at_valence_band_top_eV": null, "formation_energy_with_fermi_level_in_mid_gap_eV": null}, "ground_state": {"method": "r²SCAN", "program": "our DFT code", "energy_above_hull_meV_per_atom": 0, "magnetic_order": "none"}, "notes_on_the_results": {"notes": ["The band edges are HSE06's, by our DFT code, 2.7 eV apart. Aligned by the mean electrostatic potential, HSE06's valence-band top lies 0.59 eV below r²SCAN's, and its conduction-band bottom 0.26 eV above r²SCAN's, whose gap is 1.86 eV with the supercell's settings. Unless it is said below, a deep level stays put while those edges move, so its depth changes by that edge's shift.", "The defect's levels aren't settled, since at a charge of −3 a run didn't finish or didn't settle.", "The study goes on without counting those runs of the defect, so none of the numbers below is settled. As the Fermi level rises through the gap, the defect's charge goes from +1 to 0, then −1, then −2. (+1/0) lies 0.73 eV above the valence-band top and 1.98 eV below the conduction-band bottom. (0/−1) lies 2.30 eV above the valence-band top and 0.42 eV below the conduction-band bottom. (−1/−2) lies 2.51 eV above the valence-band top and 0.20 eV below the conduction-band bottom.", "At a charge of +1, with four unpaired electrons and 92% of the atoms' spin on one Cr, it has 4 Se at 2.49 to 2.54 Å and 4 Cu at 2.92 Å, where Cu had 4 Se at 2.51 Å and 4 Cu at 2.87 Å. At a charge of 0, with five unpaired electrons and 91% of the atoms' spin on one Cr, it has 4 Se at 2.56 Å and 4 Cu at 2.90 Å, where Cu had 4 Se at 2.51 Å and 4 Cu at 2.87 Å. At a charge of −1, with four unpaired electrons and 91% of the atoms' spin on one Cr, it has 4 Se at 2.51 to 2.77 Å and 3 Cu at 2.67 to 2.75 Å, where Cu had 4 Se at 2.51 Å and 4 Cu at 2.87 Å (of which 2 Cu are now 3.15 Å away), and lies 0.4 Å off the site, and one Cu atom has moved 1.1 Å towards the defect's site. At a charge of −2, with three unpaired electrons and 85% of the atoms' spin on one Cr, it has 4 Cu at 2.49 to 2.74 Å and 4 Se at 2.57 to 2.71 Å, where Cu had 4 Se at 2.51 Å and 4 Cu at 2.87 Å (of which 1 Cu is now 3.11 Å away), and lies 0.3 Å off the site, and one Cu atom has moved 1.4 Å towards the defect's site.", "Formation energy, not settled: 1.39 eV with the Fermi level in mid-gap (0.65 eV at the valence-band top and 0.77 eV at the conduction-band bottom), under the conditions of growth that favour the defect most, with chemical potentials, counted from the elements at 0 K, of −1.19 eV for Cr and 0.00 eV for Cu, in equilibrium with elemental Cu, solid LaCrO₃ from the Materials Project, solid LaCrOSe₂ from the Materials Project and solid La₃CuO₂Se₃ (structure by analogy).", "At a charge of +1 the defect can capture an electron from the conduction-band bottom, which frees 1.98 eV. Its luminescence isn't settled, since its levels aren't, so these numbers are only for information. The atoms then move, by 1.5 amu^½ Å in mass-weighted distance, and give 0.25 eV to phonons, so the emission peaks at 1.73 eV. Of that relaxation, 0.14 eV is the correction for the cell's size, mostly for the ions' polarisation beyond it. The motion and its forces are only those within the cell. By the forces that set off that motion, the phonons' mean energy is 22 meV, and so the Huang–Rhys factor is 11. That makes the band 0.17 eV wide at half its height in the cold, and 0.27 eV at 300 K. The two states' parabolas cross 3.1 eV up, which is the classical barrier to capture without light. Any error in HSE06's gap passes into these energies.", "At a charge of 0 and −3 at least one starting structure didn't settle, or rearranged the whole cell, and is left out. Where Cr has a partly filled d or f shell, its levels are less sure, since r²SCAN misplaces such a shell. Much of the conduction-band bottom lies on La, whose 4f levels r²SCAN misplaces, so the defect's levels are less sure than usual. That near the conduction-band bottom, and at so high a charge, (−1/−2) may not lie in the gap at all, given the error of the correction for the cell's size."]}, "run_times": {"this_property": ["Our DFT code, r²SCAN single point (8 atoms, 64 k-points): 8 s on 4 vCPUs (AMD EPYC).", "Our DFT code, HSE06 single point with band energies (8 atoms, 64 k-points, bands at 2 k-points): 39 s on 16 vCPUs (AMD EPYC).", "Our DFT code, r²SCAN single point with band energies (8 atoms, 128 k-points, bands at 4 k-points): 8 s on 4 vCPUs (AMD EPYC).", "Our DFT code, r²SCAN DFPT Γ-point phonons, permittivity and Born charges with their ground state (8 atoms, 100 k-points, further k-points of its own for the field's response): 32 s on 16 vCPUs (AMD EPYC).", "pydefect, finite-size charge corrections, 46 runs: 2 to 3 s each on 4 vCPUs, summing to 1.7 min.", "Its runs, timed or not, include those on the perfect crystal, and any on an element, but not those behind its hull of competing phases."]}}